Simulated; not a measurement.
{"formula": "CuAlOTe", "space_group": "P4/nmm", "property": "relaxed structure and formation energy", "method": {"name": "r²SCAN", "program": "dft", "known_error": "On compounds other than oxides and halides in our tests, it missed measured formation enthalpies by 0.06 eV per atom and volumes by 1.6% on average. Its competing phases and elements may have used any of our builds. Put on one zero, their energies agreed within 0.13 meV per atom in nine of ten, but about one magnetic run in fifty ended in another state."}, "notes": ["A learned potential took the relaxation's first steps, and DFT finished it. No distortion of lower symmetry was looked for, except any that an order of spins or orbitals brings, so the crystal may be unstable against one.", "In our tests the cohesive energies of 22 transition metals missed by 0.4 eV per atom on average, and a compound carries its elements' errors in proportion.", "The states at the Fermi level are averaged over about 0.1 eV.", "Our list of phases has no other structure of this formula, so none was compared."], "values": {"formation_energy_eV_per_atom": -1.077, "energy_above_hull_meV_per_atom": 461, "cohesive_energy_eV_per_atom": 4.23, "band_gap_eV": 0.0, "states_at_fermi_level_per_eV_per_atom": 0.23, "unenhanced_sommerfeld_coefficient_mJ_per_K2_per_mol_of_atoms": 0.55, "density_g_per_cm3": 6.12, "volume_Å3_per_atom": 15.87, "magnetic_order": "antiferromagnetic", "kind_of_order_is_decided_in_this_method": false, "net_moment_μB_per_formula_unit": 0.0, "formation_energy_with_spin_orbit_eV_per_atom": -1.074, "band_gap_with_spin_orbit_eV": 0.0, "states_at_fermi_level_with_spin_orbit_per_eV_per_atom": 0.24, "dimensions_of_bonding": 3, "is_polar": false, "nearest_neighbours_Å": {"Al–O": 1.95, "Cu–Cu": 2.54, "Cu–Te": 2.61}, "neighbours": {"Cu": "4 Cu at 2.54 Å and 4 Te at 2.61 Å", "Al": "4 O at 1.95 Å, 4 Al at 2.96 Å and 4 Te at 3.40 Å [1 more Te at 3.79 Å]", "O": "4 Al at 1.95 Å", "Te": "4 Cu at 2.61 Å and 4 Al at 3.40 Å"}, "lowest_mixture_of_other_formulas": [{"formula": "Al2O3", "space_group": "R-3c", "share_of_atoms": 0.417, "formation_energy_eV_per_atom": -3.308, "structure_is_from": "the Materials Project"}, {"formula": "CuAlTe2", "space_group": "I-42d", "share_of_atoms": 0.333, "formation_energy_eV_per_atom": -0.425, "structure_is_from": "the Materials Project"}, {"formula": "Cu7Te4", "space_group": "P-3m1", "share_of_atoms": 0.229, "formation_energy_eV_per_atom": -0.081, "structure_is_from": "OQMD"}, {"formula": "Cu", "share_of_atoms": 0.021}], "energy_above_that_mixture_meV_per_atom": 461}, "structure": {"origin_choice": 2, "cell": {"a": 3.589, "c": 9.859}, "sites": [["Cu", "2a", 0.75, 0.25, 0], ["Al", "2c", 0.25, 0.25, 0.4225], ["O", "2b", 0.75, 0.25, 0.5], ["Te", "2c", 0.25, 0.25, 0.8072]], "relaxed_in": "r²SCAN", "before_relaxation": {"source": "a calculated one from the Open Quantum Materials Database", "space_group": "P4/nmm", "origin_choice": 2, "cell": {"a": 3.594, "c": 9.513}, "sites": [["Cu", "2a", 0.75, 0.25, 0], ["Al", "2c", 0.25, 0.25, 0.4154], ["O", "2b", 0.75, 0.25, 0.5], ["Te", "2c", 0.25, 0.25, 0.7967]]}}, "notes_on_the_results": {"notes": ["The values with spin–orbit coupling rest on a further run, with no atom moved and the spins started along c. All the others leave it out. The coupling's change in the states at the Fermi level is only rough, above all near a band's edge, since its tetrahedra aren't corrected for the bands' curvature.", "The hull is built from a list of measured and predicted phases of these elements, in the same method. Most of those were relaxed by a learned potential and then loosely by DFT, which in a few left the potential's cell as it was. Unlike the crystal, the competing phases and elements weren't searched for opposed orders of spins that no one atom holds, which could lower some of them.", "The strongest bonds, judged by their lengths, form layers, but the longer bonds between those, of which the shortest is Al–Te at 3.40 Å, add up to enough for the network to count as three-dimensional. They wouldn't if all were about 0.1 Å longer, so calling it three-dimensional says little about how firmly the layers hold.", "The formation energy is relative to fcc Cu, fcc Al, O₂ molecules and trigonal Te.", "The magnetic order is undecided, since the lowest states are too close to rank with confidence. Each spin is spread over several atoms or lies between them. The spin density's absolute value adds up to 0.52 μB per formula unit, and the moments within atomic spheres, without their signs, to 0.10. The state that counts as parallel spins has a net moment of 0.46 μB per formula unit. DFT often gives a metal weak moments that the real one lacks, so this one's may not be real.", "Its electrons could fill whole bands, but these overlap the next by at least 1.91 eV.", "In a separate calculation of its elastic constants at 0 K, a strain lowered the structure's energy, so it came out mechanically unstable. These values are for it undistorted. That separate calculation had parallel spins, on the nearly identical structure to which they relax."]}, "run_times": {"relaxation_and_ground_state": ["The learned potential PET-MAD, first guess at the structure, which DFT may not use (8 atoms): 12 s on 4 vCPUs (AMD EPYC).", "r²SCAN single point, 14 runs: from 5 s (8 atoms, 256 k-points, light settings) to 3.1 min (16 atoms, 900 k-points, spin-polarised) on 4 vCPUs, summing to 11 min.", "r²SCAN relaxation, 3 runs (8 atoms): from 8 s (300 k-points, spin-polarised, 7 steps) to 18 s (726 k-points, spin-polarised, 6 steps) on 16 vCPUs (AMD EPYC), summing to 34 s.", "r²SCAN relaxation, 2 runs: 18 s (8 atoms, 288 k-points, 7 steps) and 5.6 min (16 atoms, 392 k-points, spin-polarised, 6 steps) on 4 vCPUs.", "r²SCAN single point with band energies (16 atoms, 392 k-points, bands at 102 k-points, spin-polarised): 86 s on 4 vCPUs (Intel Xeon).", "r²SCAN single point with density of states (16 atoms, 98 k-points, 784-point k-mesh for the density of states, spin-polarised): 3.2 min on 4 vCPUs (Intel Xeon).", "r²SCAN+SOC single point with density of states (16 atoms, 98 k-points, 784-point k-mesh for the density of states): 12 min on 4 vCPUs (Intel Xeon).", "Together these used 2.4 vCPU-hours."]}}